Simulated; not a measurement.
{"formula": "B2O3", "space_group": "C2/m", "property": "band gap", "method": {"name": "HSE06, without phonons or spin–orbit coupling, but for the values that name the coupling", "program": "dft"}, "notes": ["HSE06's band edges were sought on its k-mesh, at points where the ground state's bands lie at or near their edges, and where its own levels pointed to a narrower gap. So a place that symmetry doesn't fix is usually taken from those bands, and is only rough.", "Coordinates of k are in the reciprocal axes of the conventional cell."], "values": {"band_gap_eV": 6.55, "gap_type": "indirect", "valence_top_at": "zone-boundary point k = (0, 0, 0.5)", "conduction_bottom_at": "near k = (0.05, 0.51, −0.48)", "least_direct_gap_eV": 7.43, "least_direct_gap_at": "Γ", "band_gap_with_spin_orbit_eV": 6.55}, "measured": ["Measured on B2O3 (α, hexagonal, P3121): band gap 9.0 eV.", "Measured on B2O3 (amorphous): optical gap 7.2 eV (UV absorption edge)."], "structure": {"cell": {"a": 10.559, "b": 2.396, "c": 7.39, "beta": 94.79}, "sites": [["B", "4i", 0.1355, 0, 0.3215], ["B", "4i", 0.3367, 0, 0.1619], ["O", "4i", 0.1291, 0, 0.9148], ["O", "4i", 0.2628, 0, 0.3039], ["O", "4i", 0.429, 0, 0.6685]], "relaxed_in": "r²SCAN+rVV10", "starting_structure": "a calculated one from the Alexandria database"}, "ground_state": {"method": "r²SCAN+rVV10", "program": "dft", "energy_above_hull_meV_per_atom": 119, "band_gap_eV": 5.35, "magnetic_order": "none"}, "notes_on_the_results": {"notes": ["Spin–orbit coupling doesn't change the gap in r²SCAN on this structure, and so is taken not to change HSE06's.", "The remaining notes are on the crystal's structure and ground state.", "The crystal lies 119 meV per atom above another structure of this formula, a measured one (COD 2105403) in space group Cmc2_1, whose strongest bonds, judged by their lengths, form a three-dimensional network."], "on_the_method": {"known_error": "In our tests on 19 crystals other than halides to which it gave over 6 eV, HSE06 missed the measured gap, mostly an edge of absorption, by 0.65 eV on average, and was usually too narrow."}}, "run_times": {"this_property": ["HSE06 single point with band energies (10 atoms, 81 k-points, bands at 7 k-points): 13 s on 16 vCPUs (Intel Xeon).", "r²SCAN single point, 2 runs (10 atoms): 7 s (120 k-points) and 12 s (432 k-points) on 4 vCPUs (Intel Xeon).", "r²SCAN single point with band energies, 3 runs (10 atoms, 120 k-points): from 8 s (bands at 15 k-points) to 11 s (bands at 169 k-points) on 4 vCPUs (Intel Xeon), summing to 28 s.", "r²SCAN+SOC single point with band energies (10 atoms, 120 k-points, with a search for the band edges over many further k-points): 12 s on 16 vCPUs (Intel Xeon).", "Together these used 9.8 vCPU-minutes.", "Of these, the runs added for a study of the band edges with spin–orbit coupling (methods run: r²SCAN, r²SCAN+SOC) used 6.3 vCPU-minutes.", "A calculation may also rest on runs that weren't added for it."]}}